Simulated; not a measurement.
{"step": "Rh(EtCp)(chd)* → Rh(cyclo[CH2CHCHCHCHCH])(EtCp)* + H*", "covered_by": "O*, 14 in the cell, or 7.9 a nm²", "abbreviations": {"EtCp": "ethylcyclopentadienyl, C7H9", "chd": "1,3-cyclohexadiene, C6H8"}, "face": "Rh(211)", "about": "Part of a network of reactions for the thermal atomic layer deposition of Rh on itself. The slab was cut from the crystal at rev-vdW-DF2's lattice (a = 3.811 Å), and is 8.4 Å thick, with its lowest 50% of atoms held. It has (111) terraces three atoms wide, between (100) steps. In rev-vdW-DF2's tests of this slab with Cl, CO and an adatom, a finer k-mesh than the energies' moved an energy of adsorption by up to 0.02 eV (1.3%), a wider cell (where the site was the same) by 0.006 eV (0.4%), and more held layers by 0.03 eV (1.7%), where the percentages are of those energies' mean size. The clean slab has no moment in rev-vdW-DF2, but r²SCAN+rVV10 has a magnetic state that is 2 meV an atom lower, which isn't used.", "method": "Plane-wave PAW DFT in our DFT code. rev-vdW-DF2 made the structures and vibrations, from starts that learned potentials proposed, and r²SCAN+rVV10, optB88-vdW and RPBE are single points on those structures. optB88-vdW is close kin to rev-vdW-DF2, so their agreement shows little. RPBE has no dispersion, so it binds large fragments too weakly, to the slab and to each other. A star marks what is adsorbed. Energies are electronic, with no zero-point energy unless they say so. PET-MAD ran with D3 dispersion. The slab is Rh120, with its lowest 60 atoms held, in a cell of 1.78 nm² by 27.5 Å, with a dipole correction. Its k-mesh is 2×2 shifted for structures and 2×2 shifted for energies, which are extrapolated from a Gaussian smearing of 0.2 eV. Each energy had a search for lower electronic states. rev-vdW-DF2's also tested for a magnet, and the other methods have spin only where it found one. In a bond or a structure the slab's atoms are marked (s) and the layer's (l), and z is from the slab's highest atom under the layer alone. Atoms count as bonded within 1.22 times the sum of their covalent radii plus 0.1 Å, and hollows of different stacking aren't told apart. Wavenumbers are with the slab held still, so by the reduced mass the stretch of a bond to one of its atoms is too low, by up to about half where that atom is much the lighter. The layer is held still too, so the stretch of a heavy atom's bond to one of its light atoms can be several times too low. The layer's copies are spectators, and whatever the equation names is added to them. Every structure has that same count, which stay whole on the slab but are arranged anew, and its energy is taken against the layer alone, as its own search arranged it, which needn't be the lowest way. What is added can squeeze the spectators into the rest of a small cell, which can cost more than on a wide face at this coverage. Only a metal atom that is added, bare or in a complex, may bond to spectators, and not if one of its ligands is their like. Any other bond to one counts as another species, and so as another step. Whether such a layer would form, or last at a process's temperature, isn't tested here. Each reactant and product is at its lowest found, in a cell of its own with the whole layer. But Rh(EtCp)(chd)* was sought by landing the free molecule, so a lower form may lie behind a barrier. A path may pass through such a form, and the values still count from the given one.", "the_layer_alone_in_rev-vdW-DF2": {"copies_by_their_bonds": {"O to 3 Rh": 13, "O to 2 Rh": 1}}, "search": "The learned potential PET-MAD began 18 scans and 40 guesses with the bonds half made, tried tops in 64 further arrangements of the spectators, and refined the lowest. DFT tried 3 of its lowest paths, and a lower one may exist. Moves between sites, of the spectators too, are taken to be faster than the step.", "known_errors": ["Against 15 barriers of small molecules on Ru, Rh, Ir and NiAl, derived from measurements (three are those of functionals that match molecular beams, one of them RPBE), the mean absolute error was 0.41 eV (46% of the mean size) in rev-vdW-DF2, 0.50 (55%) in r²SCAN+rVV10, 0.35 (39%) in optB88-vdW and 0.16 (18%) in RPBE. On average rev-vdW-DF2 put the 7 from the gas 0.56 eV (77%) too low, the 5 splittings on the surface 0.29 eV (31%) too low and the 3 recombinations 0.28 eV (22%) too high. In rev-vdW-DF2, 29 differences between them of over 0.2 eV (0.87 on average) were 58% off, and 86% had the right sign. So rev-vdW-DF2 missed our pass mark (0.2 eV and 25%, with differences under 50% off and 85% right in sign). RPBE met it. Trends between faces are barely tested. No measured case had a halogen, a precursor or a large ligand, or was on Mo or a silicide.", "In all 26 whole reactions that were checked against tabulated enthalpies (of metal halides, carbonyls and RuO₄), all four methods put the way from the gaseous precursor to the film too far uphill, by a mean 1.6 to 1.9 eV a molecule (47% to 57% of the mean size). Their spread doesn't show this error, and how it's shared among the steps is unknown.", "That check is of clean faces. Among spectators only two values were checked, water's binding among O on Ru and CO's barrier to burning among O on Rh (with 0.44 of a layer, against the measured 0.5), and the mean absolute error was 0.18 eV (20% of the mean size) in rev-vdW-DF2, 0.33 (37%) in r²SCAN+rVV10, 0.18 (21%) in optB88-vdW and 0.27 (30%) in RPBE. These are too few for a pass.", "A lower arrangement may exist. A fragment that is no step's reactant has seldom had such a start.", "Of 161 random states and tops on covered faces, a search twice as long from another seed found one lower by over 0.1 eV for 29 (18%), by 1.12 eV at most, and only a higher one for 25. It found one for 1 of the 2 that had none.", "In 14 random cases with no spin in the narrower cells, VASP's r²SCAN+rVV10 gave the saddles' heights over their two ends within 0.008 eV of this program's on average (1.0% of their mean size), and 0.04 eV at worst."], "outcome": "The top is a saddle that was converged on DFT's forces, with a negative curvature along its mode. DFT relaxations from its two sides gave the structures before and after it. Those could stop at 0.05 eV/Å, so either may be a shelf and no true minimum.", "top_above_the_reactants_eV": {"covered": {"rev-vdW-DF2": 1.11, "r²SCAN+rVV10": 1.11, "optB88-vdW": 1.24, "RPBE": 1.4, "range": "0.29 eV, 24% of their mean size (0.13 eV without RPBE)"}, "clean": {"rev-vdW-DF2": 0.55, "r²SCAN+rVV10": 0.56, "optB88-vdW": 0.63, "RPBE": 0.62}}, "top_above_the_free_molecule_eV": {"covered": {"rev-vdW-DF2": -0.21, "r²SCAN+rVV10": -0.83, "optB88-vdW": -0.22, "RPBE": 3.05, "range": "3.88 eV, 360% of their mean size (0.62 eV without RPBE)", "signs": "differ, but only by RPBE's"}, "clean": {"rev-vdW-DF2": -3.08, "r²SCAN+rVV10": -3.68, "optB88-vdW": -2.93, "RPBE": 0.18}}, "rise_of_the_top_from_the_clean_face_eV": {"rev-vdW-DF2": 2.87, "r²SCAN+rVV10": 2.85, "optB88-vdW": 2.71, "RPBE": 2.87, "range": "0.16 eV, 6% of their mean size (0.16 eV without RPBE)", "signs": "agree"}, "entrance": "PET-MAD pressed the molecule through the layer onto the slab and lifted it off in several ways, and DFT relaxed only the highest point of the lowest one or two, with the height of its centre held and springs that keep its bonds from stretching far, which can raise it. A point whose layer then moved by over 0.8 Å is passed over, so the easiest way in may be lower. It lay 3.0 Å from the slab, and at -0.74 eV against the free molecule in rev-vdW-DF2. So no clear barrier over the gas was seen, but the potential may hide one further in. The layer moved by up to 0.3 Å in that relaxation, so a point further in may lie higher.", "rates": {"about": "By transition-state theory, at kT/h over the highest in free energy of the top and the two sides, with no tunnelling, diffusion or count of equivalent paths. Where two fragments meet, a constant is per site, and is to be multiplied by both coverages. The adsorbate's atoms vibrate harmonically on a rigid slab, with imaginary modes and those under 50 cm⁻¹ raised to that, which understates the entropy of what is loosely bound. They leave out the layer's own vibrations and the entropy of its arrangements. The products apart have no energy here, so no rise to them is counted.", "°C": [200, 300, 400], "forward": {"rev-vdW-DF2_zero_point_change_to_the_top_eV": -0.15, "rev-vdW-DF2_prefactor_over_the_top_at_300_°C_per_s": "5.8e+12", "log10_rate_constant_per_s": {"rev-vdW-DF2": [2.4, 4.3, 5.6], "r²SCAN+rVV10": [2.4, 4.3, 5.6], "optB88-vdW": [1.1, 3.2, 4.7], "RPBE": [-0.7, 1.7, 3.4], "range": [3.1, 2.6, 2.2], "range_without_RPBE": [1.3, 1.1, 0.9]}}, "from_the_gas": {"about": "Of an ideal gas that is trapped at every collision, and then either leaves or takes this step, on 15 sites a nm². It assumes a free way to where the path begins, which may be a ready hole in the layer, so the real chance may be orders of magnitude lower.", "collisions_per_site_and_s_at_10_Pa": [4900.0, 4400.0, 4100.0], "log10_chance_per_collision_if_the_way_in_is_free": {"rev-vdW-DF2": [-3.4, -3.8, -4.1], "r²SCAN+rVV10": [0.0, 0.0, -0.1], "optB88-vdW": [-3.2, -3.7, -4.0], "RPBE": [-38.1, -32.5, -28.5], "range": [38.1, 32.5, 28.4], "range_without_RPBE": [3.4, 3.8, 4.0]}}}, "in_rev-vdW-DF2": {"apart": {"Rh(EtCp)(chd)*": "Rh to 3 Rh; C to 1 Rh (×3); Rh to a spectator's O"}, "along_the_path": {"before": {"eV_against_the_top_on_the_structures_mesh": -1.1, "parting_C27–H28_Å": 1.12, "bonded": "Rh to 3 Rh; C to 1 Rh (×3); Rh to a spectator's O"}, "top": {"eV_against_the_top_on_the_structures_mesh": 0.0, "parting_C27–H28_Å": 1.69, "bonded": "Rh to 3 Rh; C to 1 Rh (×4); H to 1 Rh; Rh to a spectator's O"}, "after": {"eV_against_the_top_on_the_structures_mesh": -0.71, "parting_C27–H28_Å": 2.58, "bonded": "Rh to 3 Rh; C to 1 Rh (×5); H to 3 Rh; Rh to a spectator's O"}}, "at_the_top": {"bonds_to_the_slab_Å": {"Rh1–Rh(s)": [2.66, 2.77, 2.88], "C18–Rh(s)": [2.17], "C20–Rh(s)": [2.15], "C22–Rh(s)": [2.18], "C27–Rh(s)": [2.28], "H28–Rh(s)": [1.56]}, "own_bonds_Å": {"C2–C6": 1.53, "Rh1–C9": 2.27, "C6–C9": 1.5, "Rh1–C10": 2.3, "C9–C10": 1.44, "Rh1–C12": 2.26, "C10–C12": 1.43, "Rh1–C14": 2.19, "C12–C14": 1.42, "Rh1–C16": 2.2, "C9–C16": 1.44, "C14–C16": 1.44, "C18–C20": 1.45, "C20–C22": 1.42, "C22–C24": 1.51, "C24–C27": 1.53, "Rh1–C30": 2.2, "C18–C30": 1.49, "C27–C30": 1.51}, "bader_charge_e": 0.67, "bader_charges_e": {"Rh1": 0.57, "C2": 0.03, "C6": 0.07, "C9": -0.05, "C10": -0.09, "C12": -0.07, "C14": -0.08, "C16": -0.1, "C18": -0.07, "C20": -0.08, "C22": -0.09, "C24": 0.05, "C27": -0.07, "C30": -0.1}, "work_function_eV": {"the_layer_alone": 5.82, "with_it": 4.47}, "wavenumbers_cm-1": "684i 43 61 71 83 99 112 143 152 166 191 217 222 251 278 291 307 326 340 356 358 391 413 508 530 547 553 560 584 632 761 772 800 806 809 812 842 847 856 878 886 898 918 929 963 970 986 1003 1030 1031 1040 1051 1057 1074 1123 1146 1173 1189 1202 1208 1241 1246 1293 1305 1330 1335 1361 1366 1377 1380 1397 1416 1430 1444 1450 1457 2088 2817 2876 2907 2938 2947 2962 2974 3013 3023 3028 3029 3054 3104 3125 3135 3142", "to_the_nearest_spectators_Å": ["Rh1–O(l) 2.01", "H28–O(l) 2.19", "H25–O(l) 2.47"], "structure_Å": "Rh1 0.00 0.00 1.72; C2 2.91 -1.11 3.76; H3 3.88 -1.59 3.97; H4 3.04 -0.46 2.88; H5 2.66 -0.47 4.62; C6 1.84 -2.17 3.50; H7 2.14 -2.81 2.66; H8 1.76 -2.84 4.38; C9 0.47 -1.62 3.22; C10 -0.47 -2.18 2.29; H11 -0.30 -3.07 1.68; C12 -1.67 -1.40 2.32; H13 -2.55 -1.55 1.71; C14 -1.49 -0.37 3.29; H15 -2.23 0.38 3.56; C16 -0.17 -0.51 3.86; H17 0.26 0.12 4.63; C18 0.90 2.91 1.87; H19 1.81 2.51 2.33; C20 0.82 4.35 1.83; H21 1.73 4.93 2.02; C22 -0.44 5.00 1.77; H23 -0.48 6.06 2.06; C24 -1.71 4.22 1.97; H25 -2.58 4.72 1.52; H26 -1.92 4.20 3.07; C27 -1.60 2.77 1.50; H28 -2.33 2.01 0.18; H29 -2.49 2.22 1.86; C30 -0.35 2.14 2.09; H31 -0.51 1.99 3.18; Rh(s) -0.85 0.19 -0.91; Rh(s) 0.96 2.02 -0.10; Rh(s) 1.59 -0.82 -0.25; Rh(s) 0.34 4.68 -0.24; Rh(s) -1.43 2.85 -0.77; O(l) 1.81 0.60 1.08; O(l) -4.41 2.70 0.19; O(l) -3.42 6.42 -0.07"}}, "notes": ["In RPBE the reactant lies above the free molecule at this structure, so barriers and rates from that state mean little there."], "doubts": ["Some of these results are doubtful; see the notes after them."], "notes_on_the_results": {"doubts": ["Rh(EtCp)(chd)* has a ring that lies on the surface, and holds its Rh by only one carbon, so it's well on the way to splitting.", "Rh(EtCp)(chd)* on the clean face has a ring that lies on the slab, and holds its Rh by only one carbon, so it's well on the way to splitting."]}, "run_times": ["a search for a fragment's layers with the learned potential PET-MAD (160 atoms): 5,590 s on 16 vCPUs (Intel Xeon).", "anneals by molecular dynamics, and relaxations with a learned potential, and not DFT (134 atoms): 45 s on one shared H100.", "relaxations with a learned potential, and not DFT (134 atoms): 1 s on one shared H100.", "rev-vdW-DF2 relaxation of a slab in our DFT code, 5 runs (134 atoms): 163 to 1,100 s each on 16 vCPUs (AMD EPYC, Intel Xeon).", "rev-vdW-DF2 single point on a slab in our DFT code, with a search for lower electronic states, 4 runs (134 to 165 atoms): 84 to 1,163 s each on 16 vCPUs (AMD EPYC, Intel Xeon).", "a search for a fragment's poses with the learned potential PET-MAD (151 atoms): 2,870 s on 16 vCPUs (Intel Xeon).", "a search for a step's saddles with the learned potential PET-MAD, 2 runs (151 to 165 atoms): 3,303 to 3,382 s each on 16 vCPUs (Intel Xeon).", "a search for a fragment's poses among spectators with the learned potential PET-MAD (165 atoms): 2,346 s on 16 vCPUs (AMD EPYC).", "rev-vdW-DF2 search for a saddle and its ends in our DFT code, with the learned potential PET-MAD choosing the steps (165 atoms): 3,572 s on 16 vCPUs (AMD EPYC).", "r²SCAN+rVV10 single point on a slab in our DFT code, with a search for lower electronic states, 2 runs (134 to 165 atoms): 854 to 945 s each on 16 vCPUs (Intel Xeon).", "optB88-vdW single point on a slab in our DFT code, with a search for lower electronic states, 2 runs (134 to 165 atoms): 98 to 180 s each on 16 vCPUs (AMD EPYC).", "RPBE single point on a slab in our DFT code, with a search for lower electronic states, 2 runs (134 to 165 atoms): 69 to 93 s each on 16 vCPUs (AMD EPYC).", "rev-vdW-DF2 force constants of an adsorbate by finite differences in our DFT code, 6 runs (165 atoms): 1,759 to 3,304 s each on 16 vCPUs (AMD EPYC, Intel Xeon)."]}